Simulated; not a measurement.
{"formula": "Ba3PtAs4", "space_group": "Immm", "property": "band gap", "method": {"name": "HSE06, without phonons or spin–orbit coupling, but for the values that name the coupling", "program": "dft", "known_error": "In our tests on nine compounds of Pd, Pt or Ir without moments, none an oxide, fluoride or chloride, HSE06 missed the measured gap by 0.3 eV on average, either way."}, "notes": ["HSE06's band edges were sought on its k-mesh, at points where the ground state's bands lie at or near their edges, and where its own levels pointed to a narrower gap. So a place that symmetry doesn't fix is usually taken from those bands, and is only rough.", "The change that spin–orbit coupling makes to the gap is from HSE06 made self-consistent with it.", "Coordinates of k are in the reciprocal axes of the conventional cell."], "caution": "Some of these results are doubtful; see the notes after them.", "values": {"band_gap_eV": 0.1, "gap_type": "indirect", "valence_top_at": "zone-boundary point k = (0, 0.5, 0.5)", "conduction_bottom_at": "near k = (0.53, 0, 0)", "least_direct_gap_eV": 0.2, "least_direct_gap_at": "near k = (0.53, 0, 0)", "band_gap_with_spin_orbit_eV": 0.07, "least_direct_gap_with_spin_orbit_eV": 0.19}, "structure": {"cell": {"a": 5.114, "b": 5.812, "c": 16.095}, "sites": [["Ba", "2a", 0, 0, 0], ["Ba", "4j", 0.5, 0, 0.3088], ["Pt", "2c", 0.5, 0.5, 0], ["As", "8l", 0, 0.2828, 0.3835]], "relaxed_in": "r²SCAN+rVV10", "starting_structure": "a calculated one from the Alexandria database"}, "ground_state": {"method": "r²SCAN+rVV10", "program": "dft", "energy_above_hull_meV_per_atom": 69, "band_gap_eV": 0.0, "band_gap_with_spin_orbit_eV": 0.0, "magnetic_order": "none"}, "notes_on_the_results": {"notes": ["In so narrow a gap the coupling may have inverted the bands, which this calculation doesn't check.", "The remaining notes are on the crystal's structure and ground state.", "Spin–orbit coupling takes the ground state's density of states at the Fermi level from 0.23 to 0.18 per eV per atom."]}, "run_times": {"this_property": ["HSE06 single point with band energies, 13 runs (8 atoms): from 16 s (32 k-points, bands at 12 k-points) to 28 s (48 k-points, bands at 11 k-points) on 16 vCPUs (AMD EPYC), summing to 4.5 min.", "HSE06+SOC single point with band energies, 3 runs (8 atoms, 48 k-points): from 2.7 min (bands at 3 k-points) to 3.4 min (bands at 11 k-points) on 16 vCPUs (AMD EPYC), summing to 9.4 min.", "Together these used 3.7 vCPU-hours."]}}